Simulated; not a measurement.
{"formula": "Fe4NiPt", "space_group": "Pmmm", "property": "optical response and colour of a metal", "method": {"name": "r²SCAN", "program": "dft", "known_error": "In our tests on 21 metals, its reflectance near 633 nm missed the measured one by 4 percentage points in the median, but by 19 to 28 in copper, TiN and AuAl₂, and in an earlier test by 38 in VN."}, "notes": ["The spectrum is that of independent particles, without local fields or spin–orbit coupling. The free electrons' damping isn't calculated, but taken as 0.1 eV. The transitions between bands are smeared by 0.1 eV, and their lifetimes, which would smooth peaks and dips, are left out.", "A reflectance is a flat surface's at normal incidence, and the colour is that of its mirror reflection in daylight. They and ε are means over polarisations. The film is free-standing and has that mean ε, and the sunlight is AM1.5G. The sphere is far smaller than the wavelength, and a value for a range is a mean over photon energy.", "These are the figures of the magnetic order that is given, and can change much with that order. The plasma energy and colour can be far off if the moments are false.", "The lowest plasmon is taken as the first energy at which ε₁ rises through zero with an ε₂ under 2, or under 5 if that zero is sharp.", "The remaining notes are on the crystal's structure and ground state.", "r²SCAN puts the magnetic metals Cr, Fe and Co too low in energy beside many of their compounds, so one that has been made can seem unstable, most of all where that element is among its competing phases.", "r²SCAN can give a metal moments that are too large, or that the real one lacks, and can choose the wrong order."], "values": {"unscreened_plasma_energy_of_free_electrons_eV": 6.18, "least_unscreened_plasma_energy_over_polarisations_eV": 5.78, "polarisation_of_plasmon_and_onset": "along b", "lowest_plasmon_eV": null, "interband_onset_eV": null, "reflectance_percent": {"450 nm": 57, "550 nm": 58, "633 nm": 58, "650 nm": 58}, "permittivity_at_633_nm": {"ε1": -2.6, "ε2": 23}, "interband_ε2": {"0.5 eV": 53, "0.75 eV": 35, "1 eV": 28, "1.25 eV": 22, "1.5 eV": 20, "2 eV": 23, "3 eV": 14, "5 eV": 6.3}, "plasmonic_quality_−ε1/ε2_at_633_nm": 0.11, "colour_CIELAB": {"L*": 81, "a*": 0, "b*": 1, "C*": 1}, "sunlight_absorbed_by_an_opaque_piece_percent": 35, "daylight_through_a_10_nm_film_percent": 20, "width_of_hyperbolic_range_eV": 0.0, "absorption_of_a_small_sphere_in_water_um2_per_um3": {"400 to 700 nm": 15, "700 to 1350 nm": 5.3}, "mean_interband_ε2_from_800_to_2500_nm": 29}, "structure": {"cell": {"a": 2.711, "b": 3.223, "c": 8.578}, "sites": [["Fe", "2q", 0, 0, 0.3181], ["Fe", "2t", 0.5, 0.5, 0.1575], ["Ni", "1a", 0, 0, 0], ["Pt", "1h", 0.5, 0.5, 0.5]], "relaxed_in": "r²SCAN", "starting_structure": "a calculated one from the Alexandria database"}, "ground_state": {"method": "r²SCAN", "program": "dft", "energy_above_hull_meV_per_atom": 61, "magnetic_order": "ferromagnetic"}, "notes_on_the_results": {"notes": ["The free electrons' plasma energy is 6.18 eV (5.8 along a, 6.6 along b and 6.2 along c). The plasmon is given for light polarised along b, where the crystal conducts best. That polarisation's ε₁ first rises through zero at 11.44 eV, but with an ε₂ of 2.2 that is too damped to count as a plasmon. With such a loss a zero counts only if its width is under a fifth of its energy, and this one's width is 8.92 eV. That polarisation has no plasmon up to 24 eV.", "For light polarised along b, the ε₂ of the transitions between bands is already over 1 at 0.3 eV, the lowest energy that is looked at, so no onset is given.", "At 633 nm, depending on the polarisation, it reflects 60% along a, 59% along b and 56% along c, a contrast of 5 points by the unrounded values.", "The absorption of a small sphere of it in water has no strong, clear peak between 0.5 and 5 eV, but rises to 84 μm² per μm³ by 5 eV. The sphere's plasmon needs ε₁ near −3.5 and a small ε₂.", "From 1.60 eV to 1.82 eV, ε₁ is negative for one polarisation and positive for another, and that is the widest of several such stretches. But to count as hyperbolic it has to be larger in size than ε₂ in both, and no such range is 0.05 eV wide. Within that stretch it comes nearest at 1.69 eV, where ε is 1.1 + 26i along a, −9.4 + 17i along b and −0.91 + 20i along c."]}, "run_times": {"this_property": ["r²SCAN single point with independent-particle optics (6 atoms, 1,144 k-points, 572-point k-mesh for the optics, 115 bands, k·p interpolation between the k-points, spin-polarised): 2.3 min on 4 vCPUs (AMD EPYC)."]}}